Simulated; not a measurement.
{"formula": "Gd2OS2", "space_group": "P2_1/c", "property": "effective masses", "method": {"name": "r²SCAN without spin–orbit coupling or phonons, as the bare bands' conductivity masses, averaged over each edge's carriers at 300 K", "program": "The DFT code and BoltzTraP2 26.3.1", "known_error": "We have no test on magnets or on bands as narrow as its electrons', whose masses depend strongly on the functional, and whose real carriers often hop as small polarons."}, "notes": ["A carrier's mass is the harmonic mean over directions.", "The distance to the next band is the least at one k-point, among the states within 0.1 eV of the edge.", "Spin–orbit coupling on its heavy atoms can change the masses markedly.", "The moments are held in their order, which a real crystal may have lost at 300 K. Another order, even of nearly the same energy, can halve or double a heavy mass.", "Values are capped at 50 mₑ. A heavier mass is only rough, and the interpolation's noise can make it far too light.", "The remaining notes are on the crystal's structure and ground state.", "The gap in r²SCAN is typically 20 to 30% too narrow, by our tests.", "r²SCAN can choose the wrong magnetic order, or give one to a crystal that really has none."], "caution": "The crystal's structure or ground state is in some doubt; see the notes after the results.", "values": {"electron_mass_mₑ": 4.0, "electron_masses_by_direction_mₑ": {"along c": 2.0, "along b": 4.2, "normal to the bc plane": "over 50"}, "electron_density_of_states_mass_mₑ": 5.9, "effective_density_of_conduction_states_at_300_K_per_cm3": 3.6e+20, "distance_to_the_next_conduction_band_of_its_spin_eV": 0.0, "hole_mass_mₑ": 1.1, "hole_masses_by_direction_mₑ": {"at 10° from c": 0.5, "along b": 3.2, "at 10° from the normal to the bc plane": 3.5}, "hole_density_of_states_mass_mₑ": 1.5, "effective_density_of_valence_states_at_300_K_per_cm3": 4.7e+19, "distance_to_the_next_valence_band_of_its_spin_eV": 0.0}, "structure": {"cell": {"a": 8.356, "b": 6.999, "c": 6.928, "beta": 99.21}, "sites": [["Gd", "4e", 0.0777, 0.1406, 0.3178], ["Gd", "4e", 0.3619, 0.5545, 0.2492], ["O", "4e", 0.117, 0.0871, 0.6492], ["S", "4e", 0.1784, 0.6384, 0.5704], ["S", "4e", 0.4227, 0.2237, 0.47]], "relaxed_in": "r²SCAN", "starting_structure": "a measured one from the Crystallography Open Database"}, "ground_state": {"method": "r²SCAN", "program": "dft", "energy_above_hull_meV_per_atom": 4, "magnetic_order": "antiferromagnetic", "kind_of_order_is_decided_in_this_method": false}, "notes_on_the_results": {"notes": ["Electrons: 2.00 mₑ along c, 4.23 along b and 120 normal to the bc plane, with a harmonic mean of 4.02. Their density-of-states mass, with all bands and valleys, is 5.92 mₑ. Two bands of one spin meet at the edge.", "The magnetic cell is twice as large as the crystal's primitive cell. That folds the bands, so the next band can be the same one, brought from another wavevector.", "The remaining notes are on the crystal's structure and ground state.", "The magnetic order is undecided, since the lowest states are too close to rank with confidence."]}, "run_times": {"this_property": ["r²SCAN single point with band energies, 14 runs (40 atoms, 56 k-points, spin-polarised): from 41 s (bands at 1 k-point) to 4.4 min (bands at 127 k-points) on 16 vCPUs (AMD EPYC), summing to 40 min.", "BoltzTraP2, band interpolation and Boltzmann transport (40 atoms, 52 bands, 664 irreducible k-points): 34 s on 4 vCPUs (AMD EPYC).", "Together these used 11 vCPU-hours."]}}